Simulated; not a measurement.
{"fragment": "Ir(cyclo[CCHCHCHCH])(C2H4)2", "formula": "IrC9H12", "face": "IrAl(110)", "about": "Part of a network of reactions for the thermal atomic layer deposition of IrAl on itself. The slab was cut from the crystal at rev-vdW-DF2's lattice (a = 3.006 Å), and is 6.5 Å thick, with its lowest 50% of atoms held and Al and Ir outermost. In rev-vdW-DF2 it had the lowest surface energy, by only 1 to 3%, of 8 endings of 5 low-index faces that aren't polar, each in its smallest cell, at chemical potentials midway between those of the film's equilibria with its two neighbouring solids. In rev-vdW-DF2's tests of this slab with Cl, CO and an adatom, a finer k-mesh than the energies' moved an energy of adsorption by up to 0.04 eV (2.2%), a wider cell (where the site was the same) by 0.02 eV (1.0%), and more held layers by 0.08 eV (4.1%), where the percentages are of those energies' mean size.", "method": "Plane-wave PAW DFT. rev-vdW-DF2 made the structures and vibrations, from starts that learned potentials proposed, and r²SCAN+rVV10, optB88-vdW and RPBE are single points on those structures. optB88-vdW is close kin to rev-vdW-DF2, so their agreement shows little, and RPBE has no dispersion, so it binds large fragments too weakly. A star marks what is adsorbed. Each fragment is alone in its cell on a clean face, where a film that grows is crowded and rough. Energies are electronic, with no zero-point energy unless they say so. The slab is Al56Ir56, with its lowest 56 atoms held, in a cell of 1.79 nm² by 25 Å, with a dipole correction. Its k-mesh is 2×2 shifted for structures and 2×2 shifted for energies, which are extrapolated from a Gaussian smearing of 0.2 eV. Each energy had a search for lower electronic states. rev-vdW-DF2's also tested for a magnet, and the other methods have spin only where it found one. Free molecules and solids were relaxed in rev-vdW-DF2 too, in cells and meshes of their own, and each method has one cutoff for them and the slab. Atoms count as bonded within 1.22 times the sum of their covalent radii plus 0.1 Å, and hollows of different stacking aren't told apart. Wavenumbers are with the slab held still, so by the reduced mass the stretch of a bond to one of its atoms is too low, by up to about half where that atom is much the lighter.", "search": "The learned potential PET-MAD relaxed 112 starts, which were made by docking it at random sites. It then tried 96 changes to the lowest. Another learned potential relaxed 144 more starts. DFT relaxed 5 of the proposed structures. Its state came from none of those searches' starts, but from a second search or a saddle's descent.", "known_errors": ["Against 9 binding energies of H, O and small molecules on Ru, Rh and Ir, derived from measurements, the mean absolute error was 0.33 eV (29% of the mean size) in rev-vdW-DF2, 0.49 (43%) in r²SCAN+rVV10, 0.33 (29%) in optB88-vdW and 0.29 (25%) in RPBE. In rev-vdW-DF2, all of them were too strong. RPBE's error is mostly that of NH₃ and two alkanes, which it binds too weakly or not at all. In rev-vdW-DF2, 7 differences between them of over 0.2 eV (0.61 on average) were 25% off, and 100% had the right sign. So rev-vdW-DF2 missed our pass mark (0.2 eV and 25%, with differences under 50% off and 85% right in sign). Trends between faces are barely tested. No measured case had a halogen, a precursor or a large ligand, or was on Mo or a compound.", "In all 26 whole reactions that were checked against tabulated enthalpies (of metal halides, carbonyls and RuO₄), all four methods put the way from the gaseous precursor to the film too far uphill, by a mean 1.6 to 1.9 eV a molecule (47% to 57% of the mean size). Their spread doesn't show this error, and how it's shared among the steps is unknown.", "A random 75 early fragments were searched again, about three times as hard and from another seed. In rev-vdW-DF2 that found a state over 0.1 eV lower (3% of a mean formation energy) in 6 of them, by at most 0.8 eV. The larger ones among them had had about 50 to 65 starts on PET-MAD, where later ones have 112."], "first_starts_that_became_something_else_on_PET-MAD": {"Ir(cyclo[CCHCHCHCH])(CH2CH)(C2H4)* + H*": 5, "Ir(cyclo[CCCHCHCH])(C2H4)2* + H*": 5, "Ir(cyclo[CCHCCHCH])(C2H4)2* + H*": 2, "Ir(cyclo[C(CH2CH2)CHCCHCH])(C2H4)* + H*": 1, "others": 2}, "formation_energy_eV": {"reaction": "Ir(solid) + 9 CH4(g) → Ir(cyclo[CCHCHCHCH])(C2H4)2* + 12 H2(g)", "rev-vdW-DF2": 8.74, "r²SCAN+rVV10": 9.49, "optB88-vdW": 8.86, "RPBE": 11.77, "range": "3.03 eV, 31% of their mean size (0.75 eV without RPBE)", "signs": "agree"}, "in_rev-vdW-DF2": {"bonded": "Ir to 2 Al and 2 Ir; C to 1 Ir (×5); C to 1 Al", "bonds_to_the_slab_Å": {"Ir1–Al(s)": [2.45, 2.62], "Ir1–Ir(s)": [2.73, 2.97], "C5–Ir(s)": [2.21], "C14–Ir(s)": [2.17], "C15–Ir(s)": [2.2], "C17–Ir(s)": [2.34], "C19–Al(s)": [2.09], "C21–Ir(s)": [2.29]}, "own_bonds_Å": {"Ir1–C2": 2.1, "C2–C5": 1.49, "Ir1–C8": 2.2, "Ir1–C11": 2.23, "C8–C11": 1.41, "Ir1–C14": 2.03, "C14–C15": 1.5, "C15–C17": 1.44, "C17–C19": 1.48, "C14–C21": 1.45, "C19–C21": 1.48}, "bader_charge_e": -1.54, "bader_charges_e": {"Ir1": -0.28, "C2": -0.13, "C5": -0.17, "C8": -0.09, "C11": -0.08, "C14": -0.23, "C15": -0.13, "C17": -0.12, "C19": -0.44, "C21": -0.13}, "work_function_eV": {"clean": 5.18, "with_it": 4.44}, "d_band_centre_of_the_bonded_atoms_when_clean_eV": -1.7, "largest_move_of_a_slab_atom_Å": 0.19, "poses_and_their_eV_above_it_on_the_structures_mesh": [["Ir to 2 Al and 2 Ir; C to 1 Ir (×5); C to 1 Al", 0.0], ["Ir to 2 Al and 2 Ir; C to 1 Ir (×5); C to 1 Al", 0.15], ["Ir to 2 Al and 2 Ir; C to 1 Al and 1 Ir; C to 1 Ir (×3); C to 1 Al", 0.19], ["Ir to 1 Al and 2 Ir; C to 1 Ir (×5); C to 1 Al", 0.2]], "structure_Å": "Ir1 0.00 0.00 1.85; C2 -1.05 1.49 2.88; H3 -0.30 1.91 3.57; H4 -1.86 1.02 3.46; C5 -1.58 2.51 1.92; H6 -2.67 2.65 2.06; H7 -1.14 3.51 2.12; C8 -0.80 -1.68 3.02; H9 -0.46 -2.64 2.63; H10 -1.88 -1.57 3.03; C11 0.00 -0.91 3.88; H12 0.99 -1.27 4.18; H13 -0.46 -0.22 4.58; C14 1.85 -0.85 1.86; C15 3.09 -0.02 1.92; H16 3.08 0.97 2.39; C17 4.21 -0.93 2.02; H18 5.17 -0.63 2.45; C19 3.72 -2.32 2.09; H20 4.19 -3.02 2.79; C21 2.24 -2.24 2.01; H22 1.61 -3.01 2.44; Al(s) 1.46 0.93 -0.13; Al(s) -1.14 -1.03 -0.07; Ir(s) -1.00 1.69 -0.05; Ir(s) 1.45 -1.74 -0.09; Ir(s) 3.90 -0.04 -0.12; Al(s) 3.99 -2.77 0.07"}, "notes_on_the_results": {"doubts": ["It has a ring that lies on the slab, and holds its Ir by only one carbon, so it's well on the way to splitting."]}, "run_times": ["a search for a fragment's poses with the learned potential PET-MAD (134 atoms): 1,558 s on 16 vCPUs (Intel Xeon).", "relaxations with a learned potential, and not DFT (134 atoms): 36 s on one shared H100.", "rev-vdW-DF2 relaxation of a slab, 6 runs (112 to 134 atoms): 81 to 373 s each on 16 vCPUs (AMD EPYC).", "rev-vdW-DF2 single point on a slab, with a search for lower electronic states, 3 runs (112 to 134 atoms): 57 to 1,047 s each on 16 vCPUs (AMD EPYC, Intel Xeon).", "r²SCAN+rVV10 single point on a slab, with a search for lower electronic states, 2 runs (112 to 134 atoms): 218 to 245 s each on 16 vCPUs (AMD EPYC).", "optB88-vdW single point on a slab, with a search for lower electronic states, 2 runs (112 to 134 atoms): 65 to 75 s each on 16 vCPUs (AMD EPYC).", "RPBE single point on a slab, with a search for lower electronic states, 2 runs (112 to 134 atoms): 50 to 147 s each on 16 vCPUs (AMD EPYC, Intel Xeon).", "rev-vdW-DF2 force constants of an adsorbate by finite differences in the DFT code, 4 runs (134 atoms): 985 to 1,407 s each on 16 vCPUs (AMD EPYC, Intel Xeon)."]}